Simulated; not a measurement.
{"formula": "BaGa2(P2O7)2", "space_group": "P-1", "property": "relaxed structure and formation energy", "method": {"name": "r²SCAN", "program": "dft", "known_error": "On oxides and halides in our tests, it missed measured formation enthalpies by 0.07 eV per atom and volumes by 1% on average. Its competing phases and elements may have used any of our builds. Put on one zero, their energies agreed within 0.13 meV per atom in nine of ten, but about one magnetic run in fifty ended in another state."}, "notes": ["A learned potential took the relaxation's first steps, and DFT finished it. No distortion of lower symmetry was looked for, except any that an order of spins or orbitals brings, so the crystal may be unstable against one.", "The hull is built from a list of measured and predicted phases of these elements, in the same method. Most of those were relaxed by a learned potential and then loosely by DFT, which in a few left the potential's cell as it was.", "A label such as P1 counts that element's sites, in the structure's order.", "The formation energy is relative to bcc Ba, α-Ga, black P (measured enthalpies usually start from red P or else from white P, which lies higher) and O₂ molecules.", "Our list of phases has no other structure of this formula, so none was compared.", "The gap in r²SCAN is typically 20 to 30% too narrow, by our tests."], "structure": {"cell": {"a": 6.104, "b": 6.173, "c": 7.823, "alpha": 96.6, "beta": 101.47, "gamma": 105.29}, "sites": [["Ba", "1a", 0, 0, 0], ["Ga", "2i", 0.3752, 0.6915, 0.2285], ["P", "2i", 0.1827, 0.4641, 0.8071], ["P", "2i", 0.4813, 0.2451, 0.3361], ["O", "2i", 0.0678, 0.6828, 0.2672], ["O", "2i", 0.2157, 0.6416, 0.9695], ["O", "2i", 0.2574, 0.6038, 0.6573], ["O", "2i", 0.3134, 0.3637, 0.2401], ["O", "2i", 0.3338, 0.3047, 0.841], ["O", "2i", 0.4316, 0.0159, 0.2172], ["O", "2i", 0.4672, 0.232, 0.5233]], "relaxed_in": "r²SCAN", "before_relaxation": {"source": "a guess, made by putting other elements into another crystal's structure, and relaxing or resizing it with learned potentials", "space_group": "P-1", "cell": {"a": 6.102, "b": 6.165, "c": 7.851, "alpha": 96.6, "beta": 101.45, "gamma": 105.22}, "sites": [["Ba", "1a", 0, 0, 0], ["Ga", "2i", 0.3756, 0.6905, 0.2285], ["P", "2i", 0.1821, 0.4655, 0.8067], ["P", "2i", 0.481, 0.2441, 0.3365], ["O", "2i", 0.0683, 0.6813, 0.2685], ["O", "2i", 0.2151, 0.6423, 0.9697], ["O", "2i", 0.2576, 0.607, 0.6584], ["O", "2i", 0.3138, 0.3633, 0.2406], ["O", "2i", 0.333, 0.3052, 0.8405], ["O", "2i", 0.4307, 0.0147, 0.218], ["O", "2i", 0.4673, 0.2331, 0.5235]]}}, "values": {"formation_energy_eV_per_atom": -2.513, "energy_above_hull_meV_per_atom": 0, "cohesive_energy_eV_per_atom": 5.42, "band_gap_eV": 5.77, "gap_is_direct": false, "least_direct_gap_eV": 5.89, "density_g_per_cm3": 3.78, "volume_Å3_per_atom": 13.06, "magnetic_order": "none", "dimensions_of_bonding": 3, "is_polar": false, "nearest_neighbours_Å": {"P–O": 1.49, "Ga–O": 1.93, "Ba–O": 2.75}, "neighbours": {"Ba": "10 O at 2.75 to 3.07 Å", "Ga": "6 O at 1.93 to 2.02 Å [GaO₆ octahedron, angles 85 to 95°]", "P1 and P2": "4 O at 1.49 to 1.61 Å", "O1, O2, O4, O5 and O6": "1 P at 1.51 to 1.54 Å, 1 Ga at 1.95 to 2.02 Å (P–O–Ga 128 to 141°) and 1 Ba at 2.75 to 3.07 Å", "O3": "2 P at 1.60 and 1.61 Å (125° apart)", "O7": "1 P at 1.49 Å and 1 Ga at 1.93 Å (P–O–Ga 148°)"}, "shortest_distances_of_other_pairs_Å": {"Ba–P": 3.39, "Ba–Ga": 3.68}, "lowest_mixture_of_other_formulas": [{"formula": "GaPO4", "space_group": "P3_121", "share_of_atoms": 0.571, "formation_energy_eV_per_atom": -2.312, "structure_is_from": "the Materials Project"}, {"formula": "BaP2O6", "space_group": "P2_1/c", "share_of_atoms": 0.429, "formation_energy_eV_per_atom": -2.737, "structure_is_from": "the Materials Project"}], "energy_above_that_mixture_meV_per_atom": -19}, "notes_on_the_results": {"notes": ["Through its 10 O, Ba shares faces with 2 Ga, edges with 4 P, and corners with 4 Ga and 2 P. Through its 6 O, Ga shares a face with 1 Ba, and corners with 2 Ba and 6 P. Through its 4 O, P1 shares an edge with 1 Ba, and corners with 1 Ba, 3 Ga and 1 P (P–O–P 125°). Through its 4 O, P2 shares an edge with 1 Ba, and corners with 3 Ga and 1 P (P–O–P 125°).", "The relaxed crystal is itself among the listed phases, one built by analogy with a form of BaFe₂P₄O₁₄.", "No moments survive from a start with parallel spins.", "The band gap is indirect, from a point near k = (−0.08, 0.36, 0.42) to Γ. The least direct gap lies at Γ. Here k is in the reciprocal axes of the conventional cell."]}, "run_times": {"relaxation_and_ground_state": ["The learned potential PET-MAD, first guess at the structure, which DFT may not use (21 atoms): 14 s on 4 vCPUs (Intel Xeon).", "r²SCAN single point, 2 runs (21 atoms): 10 s (45 k-points, spin-polarised) and 18 s (144 k-points) on 16 vCPUs (AMD EPYC).", "r²SCAN relaxation (21 atoms, 45 k-points, 5 steps): 11 s on 16 vCPUs (AMD EPYC).", "r²SCAN single point with band energies, 2 runs (21 atoms, 45 k-points): 10 s (bands at 30 k-points) and 20 s (bands at 142 k-points) on 16 vCPUs (AMD EPYC).", "Together these used 19 vCPU-minutes."]}}